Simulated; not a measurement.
{"formula": "YAg3Se3", "space_group": "R-3", "property": "Seebeck coefficient against doping and temperature", "of": {"carriers": "electrons"}, "method": {"name": "Boltzmann equation at a constant relaxation time, on HSE06's bands with spin–orbit coupling, as our own script fitted them to its levels and r²SCAN's", "program": "The DFT code and BoltzTraP2 26.3.1", "known_error": "In our only tests with gaps over 1 eV in r²SCAN, on three oxides and TiCoSb, whose gaps reach 2.2 eV, it fell short of all 14 measured coefficients, typically by a third."}, "notes": ["BoltzTraP2 interpolated the bands from 139 k-points that symmetry leaves distinct, and misses further points near the edges by about 1 meV.", "Each mass is that of one parabolic band with as many electrons and the same conductivity or Seebeck coefficient.", "The values without an axis are for grains of all orientations side by side.", "While one sign of carrier conducts, the coefficient depends on how the relaxation time changes with energy, and not on its length. The second set of values has scattering in proportion to the density of states, which in doped crystals missed measurements by more, nearly always falling short, and sometimes had the wrong sign.", "The highest power factor is sought among the dopings of 10¹⁷ to 10²¹ per cm³ that give the coefficient the carriers' own sign, and leave the Fermi level within 0.5 eV of the gap.", "Doping only moves the Fermi level in the static crystal's bands, which is crude at 10²¹ per cm³. Phonon drag and polarons are left out, and whether the crystal can be so doped or so heated isn't calculated.", "The remaining notes are on the crystal's structure and ground state.", "r²SCAN puts Cu's and Ag's filled d levels too high, so such a compound's gap is typically 0.6 to 1.1 eV too narrow, and can close."], "caution": "Some of these results are doubtful; see the notes after them.", "structure": {"cell": {"a": 7.428, "c": 20.913}, "sites": [["Ag", "18f", 0.0033, 0.3425, 0.3713], ["Y", "6c", 0, 0, 0.1664], ["Se", "18f", 0.001, 0.6628, 0.4274]], "relaxed_in": "r²SCAN", "starting_structure": "a calculated one from the Alexandria database"}, "values": {"net_doping_per_cm3": [1e+18, 1e+19, 1e+20, 1e+21], "seebeck_coefficient_microvolt_per_K": {"300 K": [-272, -106, -29, null], "600 K": [-364, -180, -59, null], "900 K": [-421, -231, -87, null]}, "seebeck_coefficient_with_scattering_by_density_of_states_microvolt_per_K": {"300 K": [-220, -68, -7, null], "600 K": [-306, -126, -17, null], "900 K": [-358, -170, -31, null]}, "seebeck_coefficient_by_axis_microvolt_per_K": {"a": {"300 K": [-270, -104, -27, null], "600 K": [-360, -175, -54, null], "900 K": [-416, -225, -80, null]}, "c": {"300 K": [-274, -109, -32, null], "600 K": [-369, -184, -64, null], "900 K": [-428, -238, -95, null]}}, "conductivity_over_relaxation_time_1e18_per_ohm_m_s": {"300 K": [0.16, 1.5, 11, null], "600 K": [0.14, 1.4, 10, null], "900 K": [0.13, 1.3, 10, null]}, "conductivity_over_relaxation_time_by_axis_1e18_per_ohm_m_s": {"a": {"300 K": [0.13, 1.2, 8.2, null], "600 K": [0.12, 1.1, 8.0, null], "900 K": [0.11, 1.0, 7.6, null]}, "c": {"300 K": [0.2, 1.9, 16, null], "600 K": [0.19, 1.9, 15, null], "900 K": [0.18, 1.8, 15, null]}}, "undoped_seebeck_coefficient_microvolt_per_K": {"900 K": -534}, "undoped_seebeck_coefficient_with_scattering_by_density_of_states_microvolt_per_K": {"900 K": -831}, "undoped_seebeck_coefficient_by_axis_microvolt_per_K": {"a": {"900 K": -551}, "c": {"900 K": -516}}, "undoped_conductivity_over_relaxation_time_1e18_per_ohm_m_s": {"900 K": 0.00049}, "undoped_conductivity_over_relaxation_time_by_axis_1e18_per_ohm_m_s": {"a": {"900 K": 0.00039}, "c": {"900 K": 0.00067}}, "undoped_carriers_of_each_sign_per_cm3": {"900 K": 3000000000000000.0}, "fermi_level_above_the_conduction_band_bottom_eV": {"300 K": [-0.01, 0.09, 0.36, null], "600 K": [-0.09, 0.06, 0.35, null], "900 K": [-0.19, 0.01, 0.33, null]}, "conductivity_mass_in_electron_masses": {"300 K": [0.18, 0.19, 0.26, null], "600 K": [0.2, 0.21, 0.27, null], "900 K": [0.21, 0.22, 0.28, null]}, "seebeck_mass_in_electron_masses": {"300 K": [0.17, 0.18, 0.21, null], "600 K": [0.18, 0.19, 0.22, null], "900 K": [0.19, 0.19, 0.22, null]}, "highest_power_factor_over_relaxation_time_1e10_W_per_m_K2_s": {"300 K": 1.7, "600 K": 4.7, "900 K": 8.3}, "doping_at_that_power_factor_per_cm3": {"300 K": 7e+18, "600 K": 2e+19, "900 K": 4e+19}, "seebeck_coefficient_at_that_power_factor_microvolt_per_K": {"300 K": -132, "600 K": -136, "900 K": -135}, "gap_of_these_bands_eV": 1.49}, "ground_state": {"method": "r²SCAN", "program": "dft", "energy_above_hull_meV_per_atom": 24, "magnetic_order": "none"}, "notes_on_the_results": {"notes": ["The bands are r²SCAN's, corrected by a fit to HSE06's own levels at 34 k-points. Near the edges the fit misses a point that is left out of it by about 5 meV, on average.", "The bands have a gap of 1.49 eV, against a gap of 1.03 eV in r²SCAN with spin–orbit coupling.", "Within 0.3 eV of their bottom, the conduction bands have minima at Γ (one valley).", "The undoped values hang on the gap, and the coefficient above all on the assumption that electrons and holes have the same relaxation time. At 900 K they hold only for a perfect crystal, since a real one's defects can outnumber so few carriers. At 900 K the coefficient can be tens of μV/K off, since the sums count no state over 18 kT from the Fermi level. At 300 and 600 K the gap is too wide for the sums to give them.", "A null Seebeck coefficient at one doping is where the Fermi level would lie over 0.5 eV beyond the gap, which wasn't calculated."]}, "run_times": {"this_property": ["r²SCAN+SOC single point with band energies, 6 runs (14 atoms, 3×3×3 k-mesh): from 11 s (bands at 18 k-points) to 72 s (bands at 53 k-points) on 16 vCPUs, summing to 3.0 min.", "Gaussian-process model of a hybrid's correction to the bands, 3 runs: 1 to 2 s each on 4 vCPUs (Intel Xeon), summing to 4 s.", "HSE06+SOC single point with band energies, 5 runs (14 atoms, 16 k-points, bands at 6 k-points, light settings): 2.2 to 3.8 min each on 32 vCPUs (Intel Xeon), summing to 14 min.", "BoltzTraP2, band interpolation and Boltzmann transport (14 atoms, 7 bands, 139 irreducible k-points): 11 s on 4 vCPUs (Intel Xeon).", "BoltzTraP2, band interpolation and search for valleys (14 atoms, 7 bands, 139 irreducible k-points): 6 s on 4 vCPUs (Intel Xeon).", "Together these used 8.1 vCPU-hours."]}}